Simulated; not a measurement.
{"formula": "USi3", "space_group": "Pm-3m", "property": "relaxed structure and ground state", "method": {"name": "revPBE", "program": "dft", "in_general": "The crystal is relaxed with density functional theory in a plane-wave PAW code, using revPBE, a GGA functional, with spin. DFT starts from a learned potential's guess (PET-MAD or PET-OMat) where that lies near the starting structure, and from the starting structure too where the guess goes far. A few collinear magnetic orders are tried wherever a moment survives, and the relaxation keeps the starting symmetry unless such an order lowers it. All this is at 0 K, for perfectly ordered crystals, without zero-point energy, spin–orbit coupling, a Hubbard U or long-range dispersion forces.", "caveats": ["Spin–orbit coupling, which is left out, splits the 5f bands of uranium, and DFT can miss strong correlation in them, so the real states at the Fermi level may be quite different."]}, "notes": ["Uranium has no stable isotope, so this crystal is radioactive."], "values": {"volume_Å3_per_atom": 16.47, "density_g_per_cm3": 8.12, "formation_energy_eV_per_atom": -0.366, "band_gap_eV": 0.0, "magnetic_order": "none"}, "structure": {"cell": {"a": 4.039}, "sites": [["U", "1a", 0, 0, 0], ["Si", "3c", 0, 0.5, 0.5]], "relaxed_in": "revPBE", "starting_structure": "a measured one from the Crystallography Open Database", "before_relaxation": {"space_group": "Pm-3m", "cell": {"a": 4.036}, "sites": [["U", "1a", 0, 0, 0], ["Si", "3c", 0, 0.5, 0.5]]}}, "measured": ["Measured at an unlisted temperature: a = 4.036 Å (Fiz.-Khim. Splavov Tugoplavkikh Soedin. Toriem Uranom, page 123, 1972; COD 1539619). The relaxed volume is 0.2% larger."], "notes_on_the_results": {"notes": ["Relaxed USi₃: space group Pm-3m, 4 atoms in the primitive cell, 16.47 Å³ per atom, 8.12 g/cm³", "Neighbours: U has 12 Si at 2.86 Å [cuboctahedron]. Si has 4 U at 2.86 Å and 8 Si at 2.86 Å [cuboctahedron].", "Formation energy: −0.366 eV per atom, from α-U (space group Cmcm) and Si (space group Fd-3m).", "Magnetism: no moments. No lower state came from starting with parallel or opposed spins.", "Band gap (revPBE): none, so it is a metal. The density of states at the Fermi level, averaged over about 0.1 eV, is 0.82 per eV per atom. Spin–orbit coupling, which is left out, splits the 5f bands of uranium, and DFT can miss strong correlation in them, so the real states at the Fermi level may be quite different."]}, "run_times": {"this_calculation": ["revPBE single point, 8 runs: from 1 s (4 atoms, 500 k-points, light settings) to 10 s (8 atoms, 250 k-points, spin-polarised, light settings) on 4 vCPUs (Intel Xeon), summing to 39 s.", "revPBE relaxation, 2 runs (4 atoms): 8 s (686 k-points, 5 steps) and 14 s (3,456 k-points, 4 steps) on 4 vCPUs (Intel Xeon).", "revPBE single point with band energies (4 atoms, 686 k-points, bands at 140 k-points): 4 s on 4 vCPUs (Intel Xeon).", "Together these used 4.3 vCPU-minutes."]}}